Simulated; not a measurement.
{"formula": "Y3Fe5O12", "space_group": "Ia-3d", "property": "the electronic and static permittivities, Born charges and optical vibrations at Γ", "method": {"name": "the dielectric response, starting from the crystal as relaxed in r²SCAN+rVV10", "program": "our DFT code", "run_in": "PBEsol+U", "as_run": ["Perturbation theory here doesn't take r²SCAN+rVV10 with spin, so the crystal was relaxed again in PBEsol+U, with a U of 3.5 eV on Fe. Its cell is then 0.4% larger, and its gap on the k-mesh is 1.60 eV."], "in_general": "Perturbation theory gives the electronic permittivity and Born charges, without dispersion corrections. Where it can't take the ground state's functional, the crystal is relaxed in another. Harmonic vibrations give the ions' part. Against measurements, r²SCAN's electronic permittivity was typically 5% off (HSE06's 2%), at worst 31% high or 66% low, and the top frequency 3%. Across 120 crystals, r²SCAN's static permittivity was typically 4% off below 20, and 21% above. Our DFT code gives the electrons' response and force constants. A repeat uses VASP. Our own scripts take slopes where VASP gives only forces or Berry phases, impose symmetry and sum rules, find the modes, and apply Gonze and Lee's formulas.", "caveats": ["In our tests on other crystals, without a U, PBEsol's electronic permittivity was typically 10% above measurement, and more at narrow gaps."]}, "notes": ["Our DFT code calculated the response to a field and the vibrations at Γ by perturbation theory in PBEsol+U, for the relaxed crystal, in its magnetic order."], "structure": {"cell": {"a": 12.317}, "sites": [["Y", "24c", 0.125, 0, 0.25], ["Fe", "16a", 0, 0, 0], ["Fe", "24d", 0.375, 0, 0.25], ["O", "96h", 0.0274, 0.057, 0.6503]], "relaxed_in": "r²SCAN+rVV10", "starting_structure": "a measured one from the Crystallography Open Database"}, "values": {"electronic_permittivity": 5.89, "static_permittivity": 18.2, "refractive_index": 2.426, "birefringence": 0, "lowest_optical_vibration_at_Γ_in_cm⁻¹": 95, "highest_vibration_at_Γ_without_the_longitudinal_shift_in_cm⁻¹": 706, "highest_vibration_at_Γ_with_the_longitudinal_shift_in_cm⁻¹": 706}, "notes_on_the_results": {"notes": ["Perturbation theory here doesn't take r²SCAN+rVV10 with spin, so the crystal was relaxed again in PBEsol+U, with a U of 3.5 eV on Fe. Its cell is then 0.4% larger, and its gap on the k-mesh is 1.60 eV. In our tests on other crystals, without a U, PBEsol's electronic permittivity was typically 10% above measurement, and more at narrow gaps.", "Electronic permittivity ε∞, with the ions held: 5.89. Well below the gap and above the vibrations, the mean gives a refractive index of 2.426.", "Born charges in e, as means over directions: Y +3.93, Fe1 +4.13, Fe2 +2.83 (principal values +2.47, +2.47 and +3.53), O −2.38 (principal values −3.18, −2.05 and −1.90).", "Static permittivity, with the ions free and the cell held: 18.2. Of the 12.3 that the ions add to the mean, 3.07 comes from the vibration at 294 cm⁻¹ (kinetic energy 52% O, 30% Fe and 18% Y), 1.82 from that at 314 cm⁻¹ (74% O and 25% Fe) and 1.15 from that at 219 cm⁻¹ (36% Fe, 35% O and 28% Y). The lowest vibration that adds 0.1 or more is at 101 cm⁻¹ (70% Fe and 23% O), and adds 0.63. The polar vibrations' mean frequency, weighted by what each adds and taken over inverse squares, is 225 cm⁻¹.", "Optical vibrations at Γ, without the longitudinal shift, run from 95 to 706 cm⁻¹, and number 237. The lowest one's kinetic energy is 65% Y, 20% Fe and 14% O, and the highest one's 85% O and 14% Fe. With the field that a long polar wave brings, the polar vibrations reach 680 cm⁻¹ at most, so the highest frequency is still the 706 of one that isn't polar."]}, "run_times": {"this_calculation": ["Our DFT code, PBEsol+U single point, 2 runs (80 atoms, spin-polarised): 31 s (3×3×3 k-mesh) and 2.8 min (4×4×4 k-mesh) on 16 vCPUs.", "Our DFT code, PBEsol+U relaxation (80 atoms, 3×3×3 k-mesh, spin-polarised, 5 steps): 1.9 min on 16 vCPUs (AMD EPYC).", "Our DFT code, PBEsol+U single point with band energies, 3 runs (80 atoms, 4×4×4 k-mesh, spin-polarised): from 69 s (bands at 2 k-points) to 99 s (bands at 8 k-points) on 16 vCPUs (AMD EPYC), summing to 4.2 min.", "Our DFT code, PBEsol+U DFPT Γ-point phonons, permittivity and Born charges with their ground state (80 atoms, 3×3×3 k-mesh, 4×4×4 k-mesh for the field's response in a reduced basis, spin-polarised): 45 min on 32 vCPUs (AMD EPYC).", "Together these used 26 vCPU-hours."]}}